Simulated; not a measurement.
{"formula": "C7H11Cl4N2Sb", "space_group": "C2/c", "property": "relaxed structure and formation energy", "method": {"name": "r²SCAN+rVV10", "program": "dft", "known_error": "On molecular and organic crystals with hydrogen in our tests, none with a Hubbard U, it put 14 formation energies 0.1 eV per atom below their measured enthalpies, and made volumes 5% too small, on average. Its competing phases and elements may have used any of our builds. Put on one zero, their energies agreed within 0.13 meV per atom in nine of ten, but about one magnetic run in fifty ended in another state."}, "notes": ["The values with spin–orbit coupling rest on a further run, with no atom moved. All the others leave it out.", "The hull is built from a list of measured and predicted phases of these elements, in the same method. Most of those were relaxed by a learned potential and then loosely by DFT, which in a few left the potential's cell as it was.", "The formation energy leaves out zero-point energy, which matters with so much hydrogen, and in our tests those of compounds rich in N–H bonds lay 0.06 to 0.19 eV per atom below their measured enthalpies.", "An organic compound can lie far above the hull and still keep, since its bonds change only over high barriers.", "The groups are judged by their atoms' distances, and leave out bonds to metals.", "A label such as N1 counts that element's sites, in the structure's order.", "Our list of phases has no other structure of this formula, so none was compared.", "The gap in r²SCAN+rVV10 is typically 20 to 30% too narrow, by our tests."], "values": {"formation_energy_eV_per_atom": -0.347, "energy_above_hull_meV_per_atom": 148, "cohesive_energy_eV_per_atom": 4.24, "band_gap_eV": 3.36, "gap_is_direct": false, "least_direct_gap_eV": 3.37, "density_g_per_cm3": 2.1, "volume_Å3_per_atom": 12.23, "magnetic_order": "none", "formation_energy_with_spin_orbit_eV_per_atom": -0.345, "band_gap_with_spin_orbit_eV": 3.35, "least_direct_gap_with_spin_orbit_eV": 3.37, "covalent_groups_of_non_metals_per_formula_unit": {"C7H11N2": 1}, "dimensions_of_bonding": 1, "is_polar": false, "nearest_neighbours_Å": {"N–H": 1.02, "H–C": 1.08, "N–C": 1.34, "Sb–Cl": 2.46}, "neighbours": {"N1": "1 H at 1.02 Å and 2 C at 1.35 Å (C–N–C 121°)", "N2": "3 C (1 at 1.34 and 2 at 1.46 Å)", "H1": "1 N at 1.02 Å, facing 2 Cl at 2.51 Å (N–H···Cl 136°)", "H2, H3, H4, H5 and H6": "1 C at 1.08 to 1.09 Å", "Sb": "6 Cl (2 at 2.46, 2 at 2.66 and 2 at 2.99 Å)", "C1": "1 N at 1.34 Å and 2 C at 1.42 Å", "C2": "1 H at 1.08 Å, 1 N at 1.35 Å and 1 C at 1.36 Å (N–C–C 121°)", "C3": "1 H at 1.08 Å and 2 C at 1.36 and 1.42 Å (C–C–C 120°)", "C4": "3 H (1 at 1.08 and 2 at 1.09 Å) and 1 N at 1.46 Å", "Cl1": "1 Sb at 2.46 Å", "Cl2": "2 Sb at 2.66 and 2.99 Å (95° apart)"}, "lowest_mixture_of_other_formulas": [{"formula": "NH4Cl", "space_group": "P-43m", "share_of_atoms": 0.48, "formation_energy_eV_per_atom": -0.706, "structure_is_from": "the Materials Project"}, {"formula": "C", "share_of_atoms": 0.25}, {"formula": "CH4", "space_group": "I-43m", "share_of_atoms": 0.15, "formation_energy_eV_per_atom": -0.258, "structure_is_from": "the Materials Project"}, {"formula": "SbCl3", "space_group": "Pnma", "share_of_atoms": 0.107, "formation_energy_eV_per_atom": -1.099, "structure_is_from": "the Materials Project"}, {"formula": "Sb", "share_of_atoms": 0.013}], "energy_above_that_mixture_meV_per_atom": 148}, "structure": {"cell": {"a": 13.503, "b": 14.91, "c": 7.279, "beta": 123.43}, "sites": [["N", "4e", 0, 0.1267, 0.25], ["N", "4e", 0, 0.8514, 0.25], ["H", "4e", 0, 0.1951, 0.25], ["H", "8f", 0.0887, 0.2691, 0.7993], ["H", "8f", 0.1246, 0.1855, 0.6732], ["H", "8f", 0.1702, 0.1231, 0.3162], ["H", "8f", 0.1788, 0.0414, 0.8185], ["H", "8f", 0.1823, 0.1786, 0.9582], ["Sb", "4e", 0, 0.4315, 0.25], ["C", "4e", 0, 0.9412, 0.25], ["C", "8f", 0.0967, 0.0824, 0.2873], ["C", "8f", 0.0996, 0.009, 0.7884], ["C", "8f", 0.1048, 0.198, 0.7978], ["Cl", "8f", 0.1275, 0.3156, 0.2415], ["Cl", "8f", 0.1407, 0.4317, 0.6867]], "relaxed_in": "r²SCAN+rVV10", "before_relaxation": {"source": "a measured one from the Crystallography Open Database", "space_group": "C2/c", "cell": {"a": 13.669, "b": 15.104, "c": 7.522, "beta": 123.39}, "sites": [["N", "4e", 0, 0.1296, 0.25], ["N", "4e", 0, 0.8564, 0.25], ["H", "4e", 0, 0.1865, 0.25], ["H", "8f", 0.0858, 0.256, 0.7922], ["H", "8f", 0.1231, 0.1795, 0.7006], ["H", "8f", 0.1625, 0.1158, 0.3225], ["H", "8f", 0.1668, 0.0343, 0.8244], ["H", "8f", 0.1668, 0.1795, 0.9419], ["Sb", "4e", 0, 0.4328, 0.25], ["C", "4e", 0, 0.9447, 0.25], ["C", "8f", 0.0966, 0.0844, 0.293], ["C", "8f", 0.0993, 0.0052, 0.7942], ["C", "8f", 0.1026, 0.1939, 0.8005], ["Cl", "8f", 0.1256, 0.32, 0.2455], ["Cl", "8f", 0.1348, 0.4295, 0.6698]]}}, "measured": ["Measured at an unlisted temperature: a = 13.669 Å, b = 15.104 Å, c = 7.522 Å and β = 123.39° (Ghouili et al., X-ray Structure Analysis Online, 2010; COD 1551765). The relaxed volume is 5.7% smaller. In the measured cell, the relaxed fractional coordinates put every atom but H within 0.12 Å of its measured place, and every H within 0.24 Å. A measured place of H is often rough, above all where it was found with X-rays, which hardly see H and put it too near the atom that it is bonded to."], "notes_on_the_results": {"notes": ["DFT reaches this structure both by itself and after a learned potential has taken the relaxation's first steps. No distortion of lower symmetry was looked for, except any that an order of spins or orbitals brings, so the crystal may be unstable against one.", "Its volume ends 6% smaller than in the measured structure from which it began. The calculation leaves out thermal and zero-point expansion.", "Through its 6 Cl, Sb shares edges with 2 Sb. That count leaves out N and C.", "The strongest bonds, judged by their lengths, form chains and separate C₇H₁₁N₂ groups, and the shortest contact between those is H–Cl at 2.51 Å. Between atoms other than H it is N–Cl at 3.32 Å.", "The formation energy is relative to N₂ molecules, H₂ molecules, rhombohedral Sb, graphite and Cl₂ molecules.", "No moments survive from a start with parallel spins.", "The band gap is indirect, from a point near k = (0.29, 0, 0.06) to a point near k = (0.67, 0, 0). At their nearest, the two edges' k-points lie 0.19 Å⁻¹ apart. The least direct gap lies at the zone-boundary point k = (0.5, 0.5, 0). Here k is in the reciprocal axes of the conventional cell."]}, "run_times": {"relaxation_and_ground_state": ["The learned potential PET-MAD, first guess at the structure, which DFT may not use (50 atoms): 27 s on 4 vCPUs (AMD EPYC).", "r²SCAN+rVV10 single point, 3 runs (50 atoms): from 5 s (12 k-points) to 13 s (18 k-points, spin-polarised) on 16 vCPUs (AMD EPYC), summing to 30 s.", "r²SCAN+rVV10 relaxation, 4 runs (50 atoms): from 10 s (12 k-points, 4 steps) to 29 s (18 k-points, 13 steps) on 16 vCPUs (AMD EPYC), summing to 80 s.", "r²SCAN+rVV10 single point with band energies, 2 runs (50 atoms, 18 k-points): 12 s (bands at 44 k-points) and 21 s (bands at 62 k-points) on 16 vCPUs (AMD EPYC).", "r²SCAN+rVV10+SOC single point with band energies (50 atoms, 12 k-points, bands at 13 k-points): 25 s on 16 vCPUs (AMD EPYC).", "Together these used 47 vCPU-minutes."]}}